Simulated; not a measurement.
{"formula": "MgWO4", "space_group": "C2/c", "property": "band gap", "method": {"name": "HSE06, without phonons or spin–orbit coupling, but for the values that name the coupling", "program": "dft"}, "notes": ["HSE06's band edges were sought on its k-mesh, at points where the ground state's bands lie at or near their edges, and where its own levels pointed to a narrower gap. So a place that symmetry doesn't fix is usually taken from those bands, and is only rough.", "The change that spin–orbit coupling makes to the gap is from HSE06 made self-consistent with it.", "Coordinates of k are in the reciprocal axes of the conventional cell."], "caution": "The crystal's structure or ground state is in some doubt; see the notes after the results.", "values": {"band_gap_eV": 5.16, "gap_type": "indirect", "valence_top_at": "near k = (0.42, 0.03, −0.3)", "conduction_bottom_at": "zone-boundary point k = (0.5, 0.5, 0)", "least_direct_gap_eV": 5.27, "least_direct_gap_at": "near k = (0, 0.44, 0)", "band_gap_with_spin_orbit_eV": 5.14, "least_direct_gap_with_spin_orbit_eV": 5.26}, "measured": ["Measured on MgWO4 (wolframite, P2/c): band gap 4.06 eV (direct, optical absorption).", "Measured on MgWO4 (P2/c): band gap 4.95 eV (77 K, excitation threshold of thermally stimulated luminescence).", "Measured on MgWO4 (wolframite, monoclinic, P2/c): band gap 4.06 eV."], "structure": {"cell": {"a": 10.778, "b": 5.69, "c": 4.845, "beta": 113.28}, "sites": [["Mg", "4c", 0.25, 0.25, 0], ["W", "4e", 0, 0.1932, 0.25], ["O", "8f", 0.1037, 0.0997, 0.653], ["O", "8f", 0.1249, 0.3759, 0.2068]], "relaxed_in": "r²SCAN", "starting_structure": "a calculated one from the Open Quantum Materials Database"}, "ground_state": {"method": "r²SCAN", "program": "dft", "energy_above_hull_meV_per_atom": 92, "band_gap_eV": 4.07, "band_gap_with_spin_orbit_eV": 4.05, "magnetic_order": "none"}, "notes_on_the_results": {"notes": ["The remaining notes are on the crystal's structure and ground state.", "The crystal lies 92 meV per atom above another structure of this formula, a measured one (COD 9013903) in space group P2/c."], "on_the_method": {"known_error": "In our tests on 35 oxides of early transition metals to which it gave over 4 eV, HSE06's gap was always wider than the measured one, mostly an edge of absorption, by 1.0 eV on average."}}, "run_times": {"this_property": ["HSE06 single point with band energies, 2 runs (12 atoms): 10 s (30 k-points, bands at 4 k-points) and 13 s (48 k-points, bands at 7 k-points) on 16 vCPUs (AMD EPYC).", "HSE06+SOC single point with band energies (12 atoms, 30 k-points, bands at 4 k-points): 57 s on 16 vCPUs (AMD EPYC).", "Together these used 21 vCPU-minutes."]}}